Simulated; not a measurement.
{"formula": "LaGdZn2Sb2O2", "space_group": "P4mm", "property": "relaxed structure and formation energy", "method": {"name": "r²SCAN", "program": "dft", "known_error": "On compounds other than oxides and halides in our tests, it missed measured formation enthalpies by 0.06 eV per atom and volumes by 1.6% on average. Its competing phases and elements may have used any of our builds. Put on one zero, their energies agreed within 0.13 meV per atom in nine of ten, but about one magnetic run in fifty ended in another state."}, "notes": ["A learned potential took the relaxation's first steps, and DFT finished it. No distortion of lower symmetry was looked for, except any that an order of spins or orbitals brings, so the crystal may be unstable against one.", "The values with spin–orbit coupling rest on a further run, with no atom moved and the spins started along c. All the others leave it out.", "The hull is built from a list of measured and predicted phases of these elements, in the same method. Most of those were relaxed by a learned potential and then loosely by DFT, which in a few left the potential's cell as it was.", "A label such as Sb1 counts that element's sites, in the structure's order.", "Our list of phases has no other structure of this formula, so none was compared.", "Its gap is called direct or indirect in the zone of the magnetic cell, which is twice as large as the crystal's primitive cell and folds its bands.", "Its two gaps alone don't show whether spin–orbit coupling has inverted the bands.", "With spin–orbit coupling a gap in r²SCAN is usually too narrow, unless the bands are inverted, so it needn't be nearer the real one than the gap without.", "r²SCAN can choose the wrong magnetic order, or give one to a crystal that really has none."], "caution": "Some of these results are doubtful; see the notes after them.", "values": {"formation_energy_eV_per_atom": -1.885, "energy_above_hull_meV_per_atom": 6, "cohesive_energy_eV_per_atom": 4.59, "band_gap_eV": 0.41, "gap_is_direct": true, "least_direct_gap_eV": 0.41, "density_g_per_cm3": 7.05, "volume_Å3_per_atom": 20.67, "magnetic_order": "antiferromagnetic", "kind_of_order_is_decided_in_this_method": true, "net_moment_μB_per_formula_unit": 0.0, "formation_energy_with_spin_orbit_eV_per_atom": -1.885, "band_gap_with_spin_orbit_eV": 0.19, "dimensions_of_bonding": 3, "is_polar": true, "nearest_neighbours_Å": {"Gd–O": 2.32, "La–O": 2.4, "Zn–Sb": 2.71}, "neighbours": {"La": "4 O at 2.40 Å, 4 Sb at 3.52 Å and 4 Gd at 3.69 Å [1 more Sb at 4.15 Å]", "Gd": "4 O at 2.32 Å, 4 Sb at 3.52 Å and 4 La at 3.69 Å [1 more Sb at 4.15 Å]", "Zn": "4 Sb at 2.71 Å and 4 Zn at 2.94 Å", "Sb1": "4 Zn at 2.71 Å and 4 Gd at 3.52 Å", "Sb2": "4 Zn at 2.71 Å and 4 La at 3.52 Å", "O": "2 Gd at 2.32 Å and 2 La at 2.40 Å [OGd₂La₂ tetrahedron, angles 103 to 128°]"}, "lowest_mixture_of_other_formulas": [{"formula": "GdZnSbO", "space_group": "P4/nmm", "share_of_atoms": 0.5, "formation_energy_eV_per_atom": -1.838, "structure_is_by_analogy": true}, {"formula": "LaZnSbO", "space_group": "P4/nmm", "share_of_atoms": 0.5, "formation_energy_eV_per_atom": -1.945, "structure_is_from": "the Materials Project"}], "energy_above_that_mixture_meV_per_atom": 6}, "structure": {"cell": {"a": 4.163, "c": 9.543}, "sites": [["La", "1a", 0, 0, 0], ["Gd", "1b", 0.5, 0.5, 0.2326], ["Zn", "2c", 0.5, 0, 0.6165], ["Sb", "1a", 0, 0, 0.4352], ["Sb", "1b", 0.5, 0.5, 0.7979], ["O", "2c", 0.5, 0, 0.1254]], "relaxed_in": "r²SCAN", "before_relaxation": {"source": "a calculated one from the Open Quantum Materials Database", "space_group": "P4mm", "cell": {"a": 4.165, "c": 9.528}, "sites": [["La", "1a", 0, 0, 0], ["Gd", "1b", 0.5, 0.5, 0.232], ["Zn", "2c", 0.5, 0, 0.6186], ["Sb", "1a", 0, 0, 0.4338], ["Sb", "1b", 0.5, 0.5, 0.8038], ["O", "2c", 0.5, 0, 0.1254]]}}, "notes_on_the_results": {"notes": ["Through its 4 O, La shares edges with 4 Gd, and corners with 4 La (La–O–La 120°). Through its 4 O, Gd shares edges with 4 La, and corners with 4 Gd (Gd–O–Gd 128°). That count leaves out Zn and Sb.", "The formation energy is relative to double hcp La, ferromagnetic hcp Gd, hcp Zn, rhombohedral Sb and O₂ molecules.", "In r²SCAN, a gap as narrow as this crystal's is often half the real one, or less."]}, "run_times": {"relaxation_and_ground_state": ["The learned potential PET-OMat, first guess at the structure, which DFT may not use (8 atoms): 13 s on 4 vCPUs (AMD EPYC).", "r²SCAN single point, 11 runs (spin-polarised): from 19 s (8 atoms, 64 k-points) to 67 s (16 atoms, 128 k-points) on 4 vCPUs (Intel Xeon), summing to 6.2 min.", "r²SCAN relaxation (8 atoms, 100 k-points, spin-polarised, 6 steps): 34 s on 4 vCPUs (Intel Xeon).", "r²SCAN single point with band energies, 4 runs (16 atoms, 128 k-points, spin-polarised): from 18 s (bands at 4 k-points) to 44 s (bands at 58 k-points) on 16 vCPUs (Intel Xeon), summing to 1.8 min.", "r²SCAN single point with band energies (16 atoms, 36 k-points, bands at 8 k-points, spin-polarised): 20 s on 4 vCPUs (Intel Xeon).", "r²SCAN+SOC single point with band energies, 2 runs (16 atoms, 36 k-points): 47 s (with a search for the band edges over many further k-points) and 51 s (bands at 8 k-points) on 16 vCPUs (Intel Xeon).", "Together these used 84 vCPU-minutes."]}}